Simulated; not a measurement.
{"formula": "Li2GeVO5", "space_group": "P4/nmm", "property": "orbital make-up of the electronic states", "method": {"name": "r²SCAN+U (U = 1 eV on V), with Löwdin's projections of the states", "program": "our DFT code", "known_error": "In our tests on eleven compounds of Cr to Ni, VASP's U, which acts on other orbitals than our DFT code's, gave the d states 1 to 9 points more of the valence edge, in one made the lowest empty state another band's, and moved the d states' centre up by up to 0.4 eV and the anion's p down by up to 0.6 in the five where those were compared, while another choice of orbitals often changes a share by 10 to 60% of itself."}, "notes": ["Our DFT code projects the states on free atoms' orbitals, made orthogonal by Löwdin's method, and our own script averages over energy, so counts and shares are approximate.", "A shell's centre is the mean energy of the middle 80% of its filled states, over all its element's atoms, and its marks are the means around their 10% and 90% points. Its count includes its share of the bonds, so a formally empty shell has one too.", "What a shell has below the lowest energy that is counted, as in the 2s bands of N, O and F, is left out, so its count can be short.", "Energies are from the valence-band top, and states are counted down to −12 eV, or −17 for Ge 4s. A shell may have gaps between its marks, so its centre is a mean and needn't be a level. Weight in a distant band can pull a mark far out, and the centre too.", "The U lowers the filled states of the shell that it acts on and raises the empty ones, so these figures depend on its size.", "The shares of the highest filled and the lowest empty state are means over any states that are degenerate with them. Those within 0.3 eV can differ, since a flatter band nearby can outweigh that state.", "The rest of the states lies in shells that aren't named, such as most elements' outer s, or in no orbital, as between the atoms. Most metals' empty p shells aren't projected on, so their neighbours' counts and shares take in part of that weight.", "The remaining notes are on the crystal's structure and ground state.", "r²SCAN+U can choose the wrong magnetic order, or give one to a crystal that really has none.", "A U can give moments to a compound with one d electron that really has none, as it does the metal SrVO₃, and VO₂, whose ions really pair."], "caution": "The crystal's structure or ground state is in some doubt; see the notes after the results.", "values": {"filled_shells": {"Ge 4s": {"electrons_per_atom": 0.5, "centre_eV": -8.37, "lower_mark_eV": -8.7, "upper_mark_eV": -7.4}, "Ge 4p": {"electrons_per_atom": 1.0, "centre_eV": -5.51, "lower_mark_eV": -6.3, "upper_mark_eV": -3.7}, "V 3d": {"electrons_per_atom": 3.0, "centre_eV": -3.53, "lower_mark_eV": -5.9, "upper_mark_eV": 0.0}, "O 2p": {"electrons_per_atom": 5.0, "centre_eV": -3.85, "lower_mark_eV": -6.3, "upper_mark_eV": -2.2}}, "shares_within_0.3_eV_of_the_valence_band_top_percent": {"V 3d": 74, "O 2p": 22, "Ge 4p": 1, "the rest": 2}, "shares_within_0.3_eV_of_the_conduction_band_bottom_percent": {"V 3d": 70, "O 2p": 19, "Ge 4s": 3, "the rest": 6}, "shares_of_the_highest_filled_state_percent": {"V 3d": 74, "O 2p": 23, "Ge 4p": 1, "the rest": 2}, "shares_of_the_lowest_empty_state_percent": {"V 3d": 71, "O 2p": 15, "Ge 4s": 6, "the rest": 7}}, "structure": {"origin_choice": 2, "cell": {"a": 6.508, "c": 4.511}, "sites": [["Li", "4d", 0, 0, 0], ["Ge", "2b", 0.75, 0.25, 0.5], ["V", "2c", 0.25, 0.25, 0.4046], ["O", "2c", 0.25, 0.25, 0.7672], ["O", "8i", 0.25, 0.5356, 0.2655]], "relaxed_in": "r²SCAN+U (U = 1 eV on V)", "starting_structure": "a calculated one from the Materials Project"}, "ground_state": {"method": "r²SCAN+U", "program": "our DFT code", "energy_above_hull_meV_per_atom": 3, "magnetic_order": "antiferromagnetic", "kind_of_order_is_decided_in_this_method": false}, "notes_on_the_results": {"notes": ["The remaining notes are on the crystal's structure and ground state.", "The magnetic order is undecided, since the lowest states are too close to rank with confidence.", "The gap depends on the order: in r²SCAN+U and on the same k-points, another state, with a net moment of 1.0 μB per formula unit, has a gap that is 0.28 eV narrower.", "The electrons with a U may settle in several states, and this is the lowest that a search found in this cell."]}, "run_times": {"this_property": ["Our DFT code, r²SCAN+U single point with density of states (36 atoms, 54 k-points, 432-point k-mesh for the density of states, spin-polarised): 58 s on 16 vCPUs (AMD EPYC)."]}}